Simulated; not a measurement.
{"formula": "SrAg4Al6", "space_group": "P-6m2", "property": "orbital make-up of the electronic states", "method": {"name": "r²SCAN, with Löwdin's projections of the states", "program": "our DFT code", "known_error": "In our tests on 61 crystals, our DFT code and VASP agreed within 0.05 eV on a centre and 1 point on a share nine times in ten, but another choice of orbitals often changes a share by 10 to 60% of itself, and typically moves a centre by 0.1 eV, or by 0.3 for an early metal's d and 0.7 for a metal's p."}, "notes": ["Our DFT code projects the states on free atoms' orbitals, made orthogonal by Löwdin's method, and our own script averages over energy, so counts and shares are approximate.", "A shell's centre is the mean energy of the middle 80% of its filled states, over all its element's atoms, and its marks are the means around their 10% and 90% points. Its count includes its share of the bonds, so a formally empty shell has one too.", "Energies are from the Fermi level, and states are counted down to −12 eV, or −17 for Al 3p. A shell may have gaps between its marks, so its centre is a mean and needn't be a level. Weight in a distant band can pull a mark far out, and the centre too.", "Densities of states are of both spins, and are converged to about 5%, except beside narrow peaks and in dips. Those at the Fermi level are averaged over about 0.1 eV, so beside a steep edge they take in its tail.", "The rest of the states lies in shells that aren't named, such as most elements' outer s, or in no orbital, as between the atoms. Most metals' empty p shells aren't projected on, so their neighbours' counts and shares take in part of that weight.", "The empty d shell of Sr is projected on for the shares, and not for the counts.", "The d shell of Sr is wide enough to take in part of the neighbours' states, so its weight at the Fermi level can be too high."], "structure": {"cell": {"a": 7.466, "c": 4.277}, "sites": [["Sr", "1a", 0, 0, 0], ["Ag", "1c", "1/3", "2/3", 0], ["Ag", "3k", 0.7972, 0.2028, 0.5], ["Al", "3j", 0.5369, 0.4631, 0], ["Al", "3k", 0.2054, 0.7946, 0.5]], "relaxed_in": "r²SCAN", "starting_structure": "a calculated one from the Alexandria database"}, "values": {"filled_shells": {"Ag 4d": {"electrons_per_atom": 9.7, "centre_eV": -6.08, "lower_mark_eV": -7.1, "upper_mark_eV": -4.9}, "Al 3p": {"electrons_per_atom": 2.4, "centre_eV": -3.63, "lower_mark_eV": -7.7, "upper_mark_eV": -0.8}}, "states_at_the_fermi_level_per_eV_per_atom": 0.27, "mean_states_per_eV_per_atom_in_ranges_from_the_fermi_level": {"−1.5 to 0 eV": 0.29, "−0.3 to 0 eV": 0.28, "0 to 0.3 eV": 0.26, "0 to 1.5 eV": 0.28}, "shares_at_the_fermi_level_percent": {"Al 3p": 55, "Sr 4d": 11, "Ag 4d": 5, "the rest": 28}, "states_at_the_fermi_level_per_eV_per_atom_of_its_element": {"Sr 4d": 0.34, "Ag 4d": 0.04, "Al 3p": 0.27}}, "ground_state": {"method": "r²SCAN", "program": "our DFT code", "energy_above_hull_meV_per_atom": 17, "magnetic_order": "none"}, "notes_on_the_results": {"notes": ["Within 1.5 eV of the Fermi level the density of states, per eV and atom and averaged over about 0.1 eV, is highest (0.39) at the upper end of that range. Within 1.5 eV of the Fermi level it is lowest (0.22) at +0.95 eV."]}, "run_times": {"this_property": ["Our DFT code, r²SCAN single point with density of states, 2 runs (11 atoms, 288 k-points, 1,500-point k-mesh for the density of states): 20 to 22 s each on 16 vCPUs (AMD EPYC).", "Of these, the runs added for the analysis of the shells (methods run: r²SCAN) used 5.3 vCPU-minutes.", "Of these, the runs added for the analysis of the Fermi level (methods run: r²SCAN) used 5.9 vCPU-minutes.", "A calculation may also rest on runs that weren't added for it."]}}